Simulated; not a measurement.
{"formula": "CsNH2", "space_group": "P1", "property": "electric field gradients and quadrupole couplings", "method": {"name": "r²SCAN", "program": "dft", "known_error": "In our tests on 74 crystals, 83 quadrupole couplings of various elements lay typically 10% from the measured ones, and within 25% four times in five, though small ones can be far off."}, "notes": ["The gradients are for atoms at rest. Vzz is the tensor's principal value of largest size. A coupling is the size of eQVzz/h, for the isotope's tabulated quadrupole moment Q (Stone, IAEA, INDC(NDS)-0833, 2021). A site's number counts its element's sites in the structure's order.", "Our tests had no ²H, and no ¹⁴N in a molecule. Where water or a CH₃, NH₃ or NH₄ group turns, a measured coupling is an average, and can be far smaller.", "The remaining notes are on the crystal's structure and ground state.", "The gap in r²SCAN is typically 20 to 30% too narrow, by our tests."], "caution": "The crystal's structure or ground state is in some doubt; see the notes after the results.", "structure": {"cell": {"a": 4.169, "b": 4.366, "c": 4.597, "alpha": 80.49, "beta": 68.07, "gamma": 77.4}, "sites": [["Cs", "1a", 0, 0, 0], ["N", "1a", 0.5701, 0.3892, 0.6337], ["H", "1a", 0.4358, 0.4841, 0.4837], ["H", "1a", 0.732, 0.5489, 0.5959]], "relaxed_in": "r²SCAN", "starting_structure": "a calculated one from the Open Quantum Materials Database"}, "values": {"sites": {"Cs": {"Vzz_1e21_V_per_m2": -5.71, "asymmetry": 0.75, "isotope": "133Cs", "quadrupole_coupling_size_MHz": 0.474, "highest_NQR_line_MHz": 0.095}, "N": {"Vzz_1e21_V_per_m2": -7.77, "asymmetry": 0.77, "Vzz_axis": "at 90° to the line to its nearest atom, an H", "isotope": "14N", "quadrupole_coupling_size_MHz": 3.84, "highest_NQR_line_MHz": 3.62}, "H1": {"Vzz_1e21_V_per_m2": 3.8, "asymmetry": 0.12, "isotope": "2H", "quadrupole_coupling_size_MHz": 0.263, "highest_NQR_line_MHz": 0.205}, "H2": {"Vzz_1e21_V_per_m2": 3.86, "asymmetry": 0.14, "isotope": "2H", "quadrupole_coupling_size_MHz": 0.267, "highest_NQR_line_MHz": 0.209}}}, "ground_state": {"method": "r²SCAN", "program": "dft", "energy_above_hull_meV_per_atom": 10, "magnetic_order": "none"}, "notes_on_the_results": {"notes": ["By Löwdin's projections, N's p orbital along the axis of Vzz holds 1.71 electrons, and the two across it 1.32 each on average. These counts move charge from anions to cations, so they compare only between sites with like neighbours, and to about 0.03 electron. In our tests such counts followed large changes of a gradient, but not always those of about 10%.", "The remaining notes are on the crystal's structure and ground state.", "Started from a learned potential's guess instead, DFT relaxes the crystal into another form, with space group Cm and 17.78 Å³ per atom, which is 5 meV per atom lower.", "The crystal lies 10 meV per atom above another structure of this formula, one built by analogy with a form of RbNH₂, in space group P2_1/m."]}, "run_times": {"this_property": ["r²SCAN single point with electric field gradients (4 atoms, 540 k-points): 22 s on 4 vCPUs (Intel Xeon).", "r²SCAN single point (4 atoms, 540 k-points): 27 s on 4 vCPUs (Intel Xeon).", "Together these used 3.3 vCPU-minutes."]}}